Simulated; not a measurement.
{"formula": "NbSe2", "space_group": "R3m", "property": "magnetic ground state among collinear orders", "method": {"name": "r²SCAN+rVV10", "program": "dft", "known_error": "On metals with no moment on V to Ni or in an f shell in our tests, it told rightly whether a magnet has a net moment or is an antiferromagnet in 4 of 7, gave moments to 7 of 18 that have no magnetic order, and made weak magnets' moments several times too large. Its competing phases and elements may have used any of our builds. Put on one zero, their energies agreed within 0.13 meV per atom in nine of ten, but about one magnetic run in fifty ended in another state."}, "notes": ["The moments are spins alone, and a site's is that within a sphere whose radius is about 0.4 of its atom's shortest bond.", "r²SCAN+rVV10 can give a metal moments that are too large, or that the real one lacks, and can choose the wrong order."], "caution": "Some of these results are doubtful; see the notes after them.", "values": {"magnetic_order": "ferromagnetic", "kind_of_order_is_decided_in_this_method": false, "net_moment_μB_per_formula_unit": 0.89, "magnetisation_T": 0.15, "site_moments_μB": {"Nb": 0.54}, "spin_polarisation_at_fermi_level_percent": -70, "list_of_orders": [{"order": "parallel spins", "energy_meV_per_magnetic_atom": 0}, {"order": "spins opposed in none of the Nb–Nb pairs at 3.47 Å, none at 6.00 Å and all at 6.77 Å", "energy_meV_per_magnetic_atom": 2.2}, {"order": "spins opposed in 1/3 of the Nb–Nb pairs at 3.47 Å, half at 6.00 Å and 3/4 at 6.77 Å (0.2 to 0.5 μB on Nb)", "energy_meV_per_magnetic_atom": 2.3}, {"order": "spins opposed in 1/3 of the Nb–Nb pairs at 3.47 Å, all at 6.00 Å and all at 6.77 Å (0.2 to 0.5 μB on Nb)", "energy_meV_per_magnetic_atom": 2.6}]}, "structure": {"cell": {"a": 3.473, "c": 19.383}, "sites": [["Nb", "3a", 0, 0, 0], ["Se", "3a", 0, 0, 0.2474], ["Se", "3a", 0, 0, 0.4196]], "relaxed_in": "r²SCAN+rVV10", "starting_structure": "a calculated one from the Alexandria database"}, "ground_state": {"method": "r²SCAN+rVV10", "program": "dft", "energy_above_hull_meV_per_atom": 0}, "notes_on_the_results": {"notes": ["By their coarse meshes of k-points, the list's energies can be several meV off.", "The polarisation is averaged over about 0.1 eV, and is negative since it favours the minority spin.", "The crystal's relaxation began in space group Fmm2 with 3 atoms in the primitive cell, and didn't keep that symmetry, though it ended within 0.03 Å of some that it had lacked.", "The magnetic order is undecided, since the lowest states are too close to rank with confidence. One of them has opposed spins and no net moment, and the values are for another.", "This is the lowest state found from ten collinear starts. The list's distances and energies, per Nb, are from rougher runs with fewer k-points, on the structure to which parallel spins first relaxed. With the two compared states relaxed and with the full k-points, the best other state (spins opposed in 1/3 of the pairs at 3.47 Å, half at 6.00 Å and 3/4 at 6.77 Å) lies 0.4 meV per Nb higher. The best other state turns over less often than the simplest orders do, as with two layers up and two down, or unevenly, as with one spin in four. Against parallel spins, the lowest of the simplest lies at +18.4 meV per Nb with the full k-points. The list leaves out further states, from +34 up.", "Parallel spins gain 15.6 meV per Nb by a distortion that changes the crystal's symmetry, to which an opposed order led, and the comparison allows for that.", "It isn't a half-metal: the minority spin has a gap of 0.20 eV, but the Fermi level lies 0.07 eV above it."]}}